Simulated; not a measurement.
{"formula": "PbTiO3", "space_group": "P4mm", "property": "relaxed structure and ground state", "method": {"name": "r²SCAN0", "program": "dft", "in_general": "The crystal is relaxed with density functional theory in a plane-wave PAW code, using r²SCAN0, a hybrid of r²SCAN with a quarter of exact exchange, with spin. DFT starts from a learned potential's guess (PET-MAD or PET-OMat) where that lies near the starting structure, and from the starting structure too where the guess goes far. A few collinear magnetic orders are tried wherever a moment survives, and the relaxation keeps the starting symmetry unless such an order lowers it. All this is at 0 K, for perfectly ordered crystals, without zero-point energy, spin–orbit coupling, a Hubbard U or long-range dispersion forces. Here r²SCAN relaxes each crystal first and searches its magnetic orders. r²SCAN0 then relaxes it again on a coarser k-mesh, and its energy is corrected to the usual mesh by the change that r²SCAN shows between the two. In HSE06, where we tested it, that leaves an error of about 2 meV per atom in an insulator, and up to 20 in a metal. Where both functionals give a crystal no moments and a gap of over 0.15 eV, and r²SCAN shows that the coarser mesh displaces its structure, that is corrected in the same way.", "caveats": ["Spin–orbit coupling, which is left out, may narrow this gap. In our tests on 186 insulators with lead, pooled over methods from PBE and r²SCAN to hybrids and G₀W₀, it took 0.3 eV off the gap in the median, and up to 1.4."]}, "structure": {"cell": {"a": 3.818, "c": 4.475}, "sites": [["Pb", "1a", 0, 0, 0], ["Ti", "1b", 0.5, 0.5, 0.4496], ["O", "1b", 0.5, 0.5, 0.8339], ["O", "2c", 0.5, 0, 0.3448]], "relaxed_in": "r²SCAN0", "starting_structure": "a measured one from the Crystallography Open Database", "before_relaxation": {"space_group": "P4mm", "cell": {"a": 3.899, "c": 4.15}, "sites": [["Pb", "1a", 0, 0, 0], ["Ti", "1b", 0.5, 0.5, 0.4618], ["O", "1b", 0.5, 0.5, 0.887], ["O", "2c", 0.5, 0, 0.385]]}}, "values": {"volume_Å3_per_atom": 13.04, "density_g_per_cm3": 7.72, "band_gap_eV": 4.08, "least_direct_gap_eV": 5.05, "magnetic_order": "none"}, "measured": ["Measured at 298 K: a = 3.899 Å and c = 4.150 Å (Yoshiasa et al., Acta Crystallographica B, 2016; COD 2107521). The relaxed volume is 3.4% larger. In the measured cell, the relaxed fractional coordinates put every atom within 0.13 Å of its measured place."], "notes_on_the_results": {"notes": ["Relaxed PbTiO₃: space group P4mm, 5 atoms in the primitive cell, 13.04 Å³ per atom, 7.72 g/cm³", "Neighbours: Pb has 8 O (4 at 2.45 and 4 at 2.80 Å). Ti has 5 O (1 at 1.72 and 4 at 1.97 Å) [TiO₅ square pyramid]. O1 has 1 Ti at 1.72 Å and 4 Pb at 2.80 Å. O2 has 2 Ti at 1.97 Å (152° apart) and 2 Pb at 2.45 Å. The shortest Pb–Ti distance is 3.37 Å, Pb–Pb 3.82 Å and Ti–Ti 3.82 Å.", "Formation energy: −2.562 eV per atom, from fcc Pb (space group Fm-3m), ω-Ti (space group P6/mmm; r²SCAN0 puts this form 25 meV per atom lower than hcp Ti) and O₂ molecules.", "Magnetism: no moments.", "r²SCAN had relaxed the crystal to 13.24 Å³ per atom.", "Band gap (r²SCAN0): 4.08 eV, indirect, from X to Z. The least direct gap is 5.05 eV, at X. Spin–orbit coupling, which is left out, may narrow this gap. In our tests on 186 insulators with lead, pooled over methods from PBE and r²SCAN to hybrids and G₀W₀, it took 0.3 eV off the gap in the median, and up to 1.4. On this structure r²SCAN's gap is 2.16 eV, and its least direct gap is 3.20 eV."]}, "run_times": {"this_calculation": ["r²SCAN single point, 3 runs (5 atoms): from 4 s (588 k-points) to 6 s (150 k-points, spin-polarised) on 4 vCPUs, summing to 14 s.", "r²SCAN relaxation, 3 runs (5 atoms): from 5 s (150 k-points, 2 steps) to 8 s (588 k-points, 2 steps) on 4 vCPUs (Intel Xeon), summing to 21 s.", "r²SCAN0 relaxation (5 atoms, 5×5×5 k-mesh, 8 steps): 12 s on 16 vCPUs (AMD EPYC).", "r²SCAN single point with band energies, 4 runs (5 atoms, 150 k-points): from 4 s (bands at 10 k-points) to 8 s (bands at 91 k-points) on 4 vCPUs, summing to 22 s.", "r²SCAN0 single point with band energies (5 atoms, 180 k-points, bands at 3 k-points): 24 s on 16 vCPUs (Intel Xeon).", "Together these used 13 vCPU-minutes."]}}